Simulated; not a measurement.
{"series": "Zr in elemental metals, on the host's site", "what_changes": "the host", "about": "These values are gathered from the members' own records, and the series may have further members that aren't given here. A pair of members is compared in the methods that have both. The methods disagree on it if two put it in opposite orders, each by more than any stated margin, and it's otherwise too close to tell if one is within that margin. Signs are counted likewise. A percentage is null where the mean size is within the margin. Agreement between methods doesn't show that they're right.", "quantities": [{"quantity": "the solution energy from the guest's element, with the replaced atom going to its own pure element, in eV", "methods_and_checks": [{"for": ["V", "fcc Co", "Pd"], "about": "The other methods are single points. These solution energies haven't been checked against measurements."}, {"for": ["Hf", "β-W", "Re", "Os"], "about": "Calculated in the DFT code at 0 K, at r²SCAN's structures, which began from a learned potential's search. The other methods are single points. These solution energies haven't been checked against measurements."}], "members": [{"member": "V"}, {"member": "fcc Co"}, {"member": "Pd"}, {"member": "Hf", "r²SCAN": 0.01, "PBEsol": 0.0, "RPBE": 0.0, "optB86b-vdW": 0.0}, {"member": "β-W", "r²SCAN": 0.41, "PBEsol": 0.35, "RPBE": 0.36, "optB86b-vdW": 0.3}, {"member": "Re", "r²SCAN": 1.14, "PBEsol": 1.12, "RPBE": 1.08, "optB86b-vdW": 1.01}, {"member": "Os", "r²SCAN": -0.08, "PBEsol": 0.0, "RPBE": -0.05, "optB86b-vdW": -0.17}]}, {"quantity": "the migration barrier of the guest and a vacancy as a pair, along the easiest direction, in eV", "methods_and_checks": [{"for": ["V", "fcc Co", "Pd"], "about": "The other methods are single points. In metals, solutes' activation energies by vacancies were on average 6% off the measured ones, and their differences 74%. That misses our mark for the differences."}, {"for": ["Hf", "β-W", "Re", "Os"], "about": "Calculated in the DFT code at 0 K, at r²SCAN's structures, which began from a learned potential's search. The other methods are single points. In metals, solutes' activation energies by vacancies were on average 6% off the measured ones, and their differences 74%. That misses our mark for the differences."}], "members": [{"member": "V"}, {"member": "fcc Co"}, {"member": "Pd"}, {"member": "Hf", "r²SCAN": 1.08, "PBEsol": 0.93, "RPBE": 0.99, "optB86b-vdW": 0.94}, {"member": "β-W", "r²SCAN": 3.9, "PBEsol": 3.65, "RPBE": 3.62, "optB86b-vdW": 3.57}, {"member": "Re", "r²SCAN": 1.82, "PBEsol": 1.84, "RPBE": 1.7, "optB86b-vdW": 1.76}, {"member": "Os", "r²SCAN": 3.14, "PBEsol": 3.17, "RPBE": 2.91, "optB86b-vdW": 3.01}]}, {"quantity": "the activation energy with equilibrium vacancies, in eV", "methods_and_checks": [{"for": ["V", "fcc Co", "Pd"], "about": "The other methods are single points. In metals, solutes' activation energies by vacancies were on average 6% off the measured ones, and their differences 74%. That misses our mark for the differences."}, {"for": ["Hf", "β-W", "Re", "Os"], "about": "Calculated in the DFT code at 0 K, at r²SCAN's structures, which began from a learned potential's search. The other methods are single points. In metals, solutes' activation energies by vacancies were on average 6% off the measured ones, and their differences 74%. That misses our mark for the differences."}], "members": [{"member": "V"}, {"member": "fcc Co"}, {"member": "Pd"}, {"member": "Hf", "r²SCAN": 3.55, "PBEsol": 3.24, "RPBE": 3.2, "optB86b-vdW": 3.22}, {"member": "β-W", "r²SCAN": 6.9, "PBEsol": 6.68, "RPBE": 6.39, "optB86b-vdW": 6.49}, {"member": "Re", "r²SCAN": 4.29, "PBEsol": 4.63, "RPBE": 4.14, "optB86b-vdW": 4.45}, {"member": "Os", "r²SCAN": 5.91, "PBEsol": 6.17, "RPBE": 5.54, "optB86b-vdW": 5.87}]}, {"quantity": "the binding energy of the lowest pair of the guest and a vacancy, positive where they attract, in eV", "methods_and_checks": [{"for": ["V", "fcc Co", "Pd"], "about": "The other methods are single points. In metals, solutes' activation energies by vacancies were on average 6% off the measured ones, and their differences 74%. That misses our mark for the differences."}, {"for": ["Hf", "β-W", "Re", "Os"], "about": "Calculated in the DFT code at 0 K, at r²SCAN's structures, which began from a learned potential's search. The other methods are single points. In metals, solutes' activation energies by vacancies were on average 6% off the measured ones, and their differences 74%. That misses our mark for the differences."}], "members": [{"member": "V"}, {"member": "fcc Co"}, {"member": "Pd"}, {"member": "Hf", "r²SCAN": 0.05, "PBEsol": 0.04, "RPBE": 0.04, "optB86b-vdW": 0.03}, {"member": "β-W", "r²SCAN": 0.76, "PBEsol": 0.73, "RPBE": 0.7, "optB86b-vdW": 0.69}, {"member": "Re", "r²SCAN": 0.78, "PBEsol": 0.71, "RPBE": 0.68, "optB86b-vdW": 0.64}, {"member": "Os", "r²SCAN": 0.51, "PBEsol": 0.48, "RPBE": 0.45, "optB86b-vdW": 0.44}]}]}